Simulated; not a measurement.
{"formula": "ScZr4Ru5", "space_group": "P4/mmm", "property": "plasma frequency and Fermi velocity", "method": {"name": "r²SCAN", "program": "The DFT code and BoltzTraP2 26.3.1", "known_error": "In our tests on 28 metals, its plasma frequencies missed the measured ones by 13% in the median and were mostly too high, most of all in the magnets Fe and FeSn, at 1.7 and 2.6 times the measured."}, "notes": ["BoltzTraP2 interpolated the bands from 795 irreducible k-points. The sums over the Fermi surface are at 300 K, without spin–orbit coupling. The plasma frequency is Drude's, unscreened. All electrons are taken to have one mean free path λ, which isn't calculated. Correlations that make electrons heavier are left out."], "values": {"plasma_frequency_eV": 4.54, "rms_fermi_velocity_1e5_m_per_s": 7.08, "resistivity_times_mean_free_path_1e-16_ohm_m2": 18.0, "lowest_plasma_frequency_eV": 4.01, "highest_plasma_frequency_eV": 4.78, "resistivity_times_mean_free_path_along_best_axis_1e-16_ohm_m2": 16.0, "resistivity_times_mean_free_path_along_worst_axis_1e-16_ohm_m2": 23.7}, "structure": {"cell": {"a": 3.25, "c": 16.244}, "sites": [["Sc", "1a", 0, 0, 0], ["Zr", "2g", 0, 0, 0.1961], ["Zr", "2g", 0, 0, 0.3989], ["Ru", "1d", 0.5, 0.5, 0.5], ["Ru", "2h", 0.5, 0.5, 0.1015], ["Ru", "2h", 0.5, 0.5, 0.3001]], "relaxed_in": "r²SCAN", "starting_structure": "a calculated one from the Open Quantum Materials Database"}, "ground_state": {"method": "r²SCAN", "program": "dft", "energy_above_hull_meV_per_atom": 9, "magnetic_order": "none"}, "notes_on_the_results": {"notes": ["The plasma frequency is 4.78 eV in the ab plane and 4.01 along c, with a root mean square of 4.54. On their own k-mesh, these sums have 0.27 states per eV and atom at the Fermi level.", "The resistivity times λ is 16.0 × 10⁻¹⁶ Ω m² in the ab plane and 23.7 along c, with a harmonic mean of 18.0."]}, "run_times": {"this_property": ["r²SCAN single point with band energies (10 atoms, 288 k-points, bands at 56 k-points): 22 s on 4 vCPUs (AMD EPYC).", "r²SCAN single point with band energies, 6 runs (10 atoms, 288 k-points): from 10 s (bands at 128 k-points) to 20 s (bands at 320 k-points) on 16 vCPUs (AMD EPYC), summing to 1.7 min.", "BoltzTraP2, band interpolation and Boltzmann transport, 4 runs (10 atoms, 8 bands): from 9 s (56 irreducible k-points) to 16 s (128 irreducible k-points) on 4 vCPUs (Intel Xeon), summing to 51 s.", "Together these used 32 vCPU-minutes."]}}